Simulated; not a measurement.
{"material": "amorphous Ga₁₇In₁₃Te₇₀", "family": "selector and phase-change alloys", "design": {"base": "Te", "second": "In", "second_percent": 13, "third": "Ga", "third_percent": 17, "fourth": null, "fourth_percent": 0}, "nominal_atomic_percent": {"Ga": 17.0, "In": 13.0, "Te": 70.0}, "method": "One cell of this glass, which learned potentials quenched from the melt and DFT then relaxed. One cell's values scatter about the glass's. The melts were cooled under a load, which was chosen to bring six trial glasses near their measured densities. So fast a quench leaves more disorder than a real glass has, and the composition may really crystallise or unmix. VASP then calculated the cells in r²SCAN+rVV10 at one k-point, without spin. A cell counts as relaxed if no force is over 0.15 eV/Å. A learned potential proposes how the ions follow a strain or a field, and directions in which it slides are pinned. That can leave one cell's modulus a fifth too high. The moduli are Voigt's averages, an upper bound. Neighbours are counted within 0.4 Å of the sum of their covalent radii but not across four-membered rings, and their means are over the atoms. The mean bond length averages each kind of bond's median. The formation energy is from the elements' crystals and molecules, whose runs had their own cutoff and k-meshes, with no correction. The electrons' responses are plain r²SCAN's. The spectrum is of independent electrons on a finer mesh, with the empty bands raised by HSE06's shift. Tauc's line is fitted where α is 100,000 to 400,000 per cm. The index is at 1550 nm, from that spectrum alone. The index leaves out the defects' absorption, below the Tauc gap or under 0.25 eV in r²SCAN. A nearly gapless cell's index can be a fifth from the others'.", "check_against_measurements": {"summary": "Against measurements on chalcogenide films and glasses, this method's mean error, and its root-mean-square error in a change, were: density 3% low and 4% (32 cases, and 1 with no value); Young's modulus 14% low and 20% (32 cases); index 7% high and 11% (18 cases); dielectric constant κ 4% high and 24% (8 cases, and 2 with no value); Tauc gap 22% low and 29% (27 cases). Over amorphous materials of all sorts, they were 1% high and 2% for 50 bond lengths, and 1% high and 13% for 53 coordination numbers. Between like materials the Tauc gap did no better than predicting no change. There were too few cases to judge dielectric constant κ. No formation energy or thermal conductivity was compared.", "properties": {"density": {"bar": "met", "least_change_taken_as_resolved": "10%"}, "Young's modulus": {"bar": "missed, with an error in a change of 20%, against a bar of 13% and 44% for predicting no change", "least_change_taken_as_resolved": "22%"}, "refractive index": {"bar": "missed, with an error in a change of 11%, against a bar of 3.5% and 22% for predicting no change", "least_change_taken_as_resolved": "13%"}, "mean bond length": {"bar": "missed, with an error in a change of 2.7% among films, against a bar of 2% and 22% for predicting no change", "least_change_taken_as_resolved": "4%"}, "mean coordination number": {"bar": "missed, with an error in a change of 13% (15% among films), against a bar of 10% and 69% for predicting no change", "least_change_taken_as_resolved": "17%"}}, "failed": {"Tauc gap, between like materials": "an error in a change of 29%, against a bar of 9% and 24% for predicting no change"}}, "atoms_in_the_cell": {"Ga": 17, "In": 13, "Te": 70}, "density_g_per_cm3": 5.476, "youngs_modulus_gpa": 20.56, "mean_coordination": 2.96, "mean_bond_length_angstrom": 2.755, "formation_energy_ev_per_atom": -0.212, "bulk_modulus_gpa": 16.552, "shear_modulus_gpa": 7.951, "failures": [], "structure_from_the_learned_potential": {"cubic_cell_side_angstrom": 15.03, "positions_angstrom": {"Ga": [[3.696, 5.551, 8.557], [0.461, 9.14, 4.838], [7.985, 2.764, 10.444], [8.509, 9.308, 9.177], [6.324, 7.108, 6.257], [6.616, 14.632, 4.445], [0.936, 5.467, 5.621], [0.628, 0.516, 12.273], [12.01, 3.853, 4.845], [10.249, 12.02, 7.826], [10.707, 4.324, 0.965], [0.455, 13.004, 6.059], [10.13, 8.589, 0.525], [11.176, 5.11, 11.626], [2.838, 2.396, 1.072], [0.942, 2.837, 8.684], [14.776, 11.354, 2.648]], "In": [[8.374, 2.618, 3.433], [5.502, 2.294, 6.79], [11.634, 8.479, 7.131], [2.748, 3.828, 12.425], [6.202, 8.868, 2.295], [7.993, 11.458, 0.146], [12.724, 11.081, 14.808], [14.663, 4.449, 2.727], [8.512, 14.6, 12.498], [0.603, 14.172, 0.948], [1.328, 12.481, 9.551], [8.966, 0.522, 7.142], [13.256, 6.8, 14.862]], "Te": [[13.401, 13.581, 2.696], [13.434, 6.066, 5.028], [0.588, 3.37, 0.037], [3.271, 1.534, 8.632], [7.375, 11.308, 3.155], [1.739, 11.467, 4.37], [10.62, 10.92, 1.653], [8.37, 3.282, 0.744], [6.57, 0.65, 10.939], [2.577, 13.745, 7.408], [12.913, 6.344, 10.142], [11.803, 8.768, 13.407], [11.896, 2.613, 7.097], [11.027, 10.021, 9.466], [4.523, 3.645, 10.137], [6.29, 14.452, 7.07], [13.508, 9.211, 3.182], [7.927, 14.417, 0.332], [14.08, 11.652, 7.934], [2.492, 10.271, 10.708], [14.086, 1.167, 7.979], [9.13, 6.617, 12.036], [10.643, 14.652, 0.686], [12.334, 4.317, 13.856], [7.818, 11.01, 7.233], [14.487, 8.981, 7.361], [7.635, 8.539, 14.833], [3.707, 4.574, 2.215], [5.392, 12.171, 14.095], [7.099, 10.216, 11.232], [12.381, 2.759, 2.481], [0.642, 6.54, 1.171], [2.955, 14.673, 12.96], [9.284, 0.018, 4.29], [3.532, 9.093, 1.647], [10.556, 1.465, 12.986], [3.411, 6.365, 13.3], [5.289, 5.214, 0.009], [11.848, 13.392, 13.47], [2.359, 7.434, 4.705], [9.552, 4.578, 4.985], [7.389, 6.998, 3.923], [7.999, 3.147, 7.83], [7.97, 6.805, 8.479], [6.32, 12.206, 9.36], [9.394, 11.852, 12.418], [0.326, 2.973, 11.277], [14.359, 13.693, 11.061], [11.148, 6.694, 2.002], [4.62, 5.037, 6.209], [5.255, 13.063, 2.934], [4.046, 9.806, 14.055], [11.323, 11.793, 5.466], [4.751, 8.974, 7.23], [2.601, 0.236, 2.484], [10.71, 5.965, 8.009], [9.893, 9.426, 5.154], [15.02, 9.618, 11.717], [4.843, 7.632, 9.636], [0.101, 6.887, 11.99], [10.507, 14.258, 9.031], [5.615, 1.993, 3.968], [10.652, 2.738, 10.52], [1.058, 5.448, 8.293], [4.305, 1.934, 13.914], [7.165, 4.7, 12.005], [1.416, 3.211, 4.479], [14.176, 0.96, 14.43], [13.94, 14.87, 5.158], [0.514, 11.434, 0.109]]}}, "structure_relaxed_by_dft": {"cubic_cell_side_angstrom": 15.213, "positions_angstrom": {"Ga": [[3.762, 5.783, 8.381], [0.405, 9.279, 5.01], [8.192, 2.825, 10.573], [8.6, 9.417, 9.301], [6.66, 7.08, 6.09], [6.653, 14.741, 4.46], [0.833, 5.507, 5.672], [0.613, 0.562, 12.436], [12.228, 3.905, 4.974], [10.377, 12.112, 7.989], [10.857, 4.392, 1.004], [0.445, 13.205, 6.239], [10.214, 8.699, 0.495], [11.392, 5.143, 11.812], [2.924, 2.35, 1.002], [1.021, 2.907, 8.791], [14.957, 11.524, 2.776]], "In": [[8.538, 2.594, 3.521], [5.569, 2.326, 6.774], [11.755, 8.489, 7.277], [2.928, 3.94, 12.371], [6.352, 8.835, 2.272], [7.999, 11.579, 0.116], [12.848, 11.242, 15.053], [14.917, 4.563, 2.614], [8.584, 14.77, 12.681], [0.547, 14.36, 1.014], [1.21, 12.609, 9.824], [8.89, 0.341, 7.27], [13.311, 6.914, 15.174]], "Te": [[13.563, 13.752, 2.798], [13.553, 6.168, 5.104], [0.652, 3.309, 0.05], [3.444, 1.761, 8.783], [7.484, 11.349, 3.139], [1.701, 11.609, 4.565], [10.717, 11.009, 1.684], [8.52, 3.334, 0.832], [6.75, 0.697, 10.998], [2.412, 14.067, 7.758], [13.118, 6.392, 10.292], [11.985, 8.891, 13.628], [12.176, 2.65, 7.251], [11.129, 10.073, 9.604], [4.716, 3.969, 10.086], [6.201, 14.558, 7.086], [13.624, 9.417, 3.353], [7.977, 14.571, 0.334], [14.233, 11.778, 8.092], [2.423, 10.433, 11.041], [14.392, 1.191, 8.03], [9.333, 6.657, 12.175], [10.692, 14.744, 0.809], [12.536, 4.407, 14.089], [7.894, 11.155, 7.369], [14.615, 9.095, 7.525], [7.717, 8.629, 14.937], [3.696, 4.582, 2.141], [5.369, 12.278, 14.316], [7.219, 10.399, 11.38], [12.566, 2.887, 2.563], [0.557, 6.839, 1.187], [2.995, 14.961, 13.015], [9.332, 15.148, 4.397], [3.631, 9.188, 1.819], [10.573, 1.503, 13.234], [3.46, 6.448, 13.398], [5.281, 5.242, 15.158], [11.973, 13.593, 13.745], [2.291, 7.533, 4.918], [9.706, 4.558, 5.144], [7.691, 6.892, 3.736], [8.111, 3.049, 7.882], [8.012, 6.903, 8.531], [6.353, 12.32, 9.472], [9.462, 11.986, 12.583], [0.422, 3.041, 11.413], [14.449, 13.888, 11.343], [11.209, 6.799, 2.028], [4.807, 5.123, 6.105], [5.328, 13.054, 2.998], [4.023, 9.901, 14.388], [11.407, 11.87, 5.595], [5.134, 9.153, 6.572], [2.715, 0.162, 2.383], [10.686, 6.005, 8.123], [9.995, 9.491, 5.308], [15.178, 9.687, 12.072], [4.698, 8.145, 9.086], [0.065, 6.921, 12.07], [10.621, 14.413, 9.102], [5.728, 1.96, 3.946], [10.859, 2.706, 10.744], [1.116, 5.501, 8.323], [4.388, 2.024, 13.967], [7.413, 4.702, 12.238], [1.367, 3.279, 4.489], [14.337, 1.009, 14.637], [14.133, 15.078, 5.261], [0.49, 11.584, 0.211]]}}, "run_times": ["melt and quench on a learned NEP in LAMMPS, and an anneal on PET-MAD-S 1.6, 6 runs (100 atoms): 889 to 1,041 s each on 4 vCPUs (AMD EPYC).", "r²SCAN+rVV10 relaxation in VASP, 6 runs (100 atoms): 499 to 2,018 s each on 16 vCPUs (AMD EPYC, Intel Xeon).", "r²SCAN response to a field in VASP, 2 runs (100 atoms): 1,832 to 3,787 s each on 16 vCPUs (AMD EPYC, Intel Xeon).", "r²SCAN+rVV10 force constants in VASP, 2 runs (100 atoms): 679 to 858 s each on 16 vCPUs (AMD EPYC).", "r²SCAN+rVV10 elastic constants in VASP, 6 runs (100 atoms): 891 to 2,011 s each on 16 vCPUs (AMD EPYC, Intel Xeon).", "HSE06 levels in VASP, 4 runs (100 atoms): 187 to 276 s each on 16 vCPUs (AMD EPYC).", "r²SCAN optical spectrum in VASP, 4 runs (100 atoms): 668 to 1,069 s each on 16 vCPUs (AMD EPYC, Intel Xeon).", "r²SCAN response to a field in VASP, with no result, 2 runs: 151 to 9,071 s each on 16 vCPUs (AMD EPYC)."]}